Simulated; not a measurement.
{"formula": "RbTbSe2", "space_group": "R-3m", "property": "the gap and the moments in HISS, a hybrid with two range separations", "method": {"name": "a middle-range hybrid, starting from the crystal as relaxed in r²SCAN+rVV10", "program": "dft", "run_in": "HISS", "in_general": "HISS has exact exchange only at middle range (Lucero et al., 2012). Spin–orbit coupling and zero-point motion are left out. Allowing for those, in our tests it usually beat HSE06 in main-group semiconductors above 1.5 eV (tetrahedral ones mostly within 0.3), copper and silver halides, and wide-gap ionic crystals, though there it stays too narrow. Narrower gaps were too wide, and transition-metal oxides' by up to 3 eV. The DFT code gives the levels and the moments, and our own scripts find the band edges among them.", "caveats": ["The 4f electrons of Tb are held in the core, so these bands lack their levels, some of which may really lie inside a gap.", "The authors of HISS fitted its three parameters partly to the band gaps of a small set of solids, and this crystal may have been among them.", "Our PAW files hold the 4f electrons of Tb in the core, as those of a trivalent ion, so its 4f moments and levels are left out unless a method treats that shell by name."]}, "notes": ["The DFT code calculated the crystal as relaxed in r²SCAN+rVV10, with no atom moved, in HISS, which has exact exchange only at middle range, on PBE: at most 36%, where two electrons are 0.8 Å apart, and none where they meet or are far apart.", "The 4f electrons of Tb are held in the core, so these bands lack their levels, some of which may really lie inside a gap."], "structure": {"cell": {"a": 4.207, "c": 23.691}, "sites": [["Rb", "3a", 0, 0, 0], ["Tb", "3b", 0, 0, 0.5], ["Se", "6c", 0, 0, 0.2327]], "relaxed_in": "r²SCAN+rVV10", "starting_structure": "a measured one from the Crystallography Open Database"}, "values": {"band_gap_by_HISS_in_eV": 3.05, "excess_of_the_least_direct_gap_over_the_band_gap_by_HISS_in_eV": 0.85}, "notes_on_the_results": {"notes": ["Band gap (HISS): 3.05 eV, indirect, from Γ to the zone-boundary point k = (0, 0.5, 1). The least direct gap is 3.90 eV, at the zone-boundary point k = (0, 0.5, 1). r²SCAN+rVV10's own gap is 2.21 eV, and its least direct gap is 2.95 eV. Here k is in the reciprocal axes of the conventional cell."]}, "run_times": {"this_calculation": ["HISS single point with band energies (4 atoms, 100 k-points, bands at 2 k-points): 20 s on 16 vCPUs (AMD EPYC)."]}}